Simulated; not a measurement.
{"formula": "GdB6", "space_group": "Pm-3m", "property": "the elastic constants, and the bulk, shear and Young's moduli", "method": {"name": "small strains, starting from the crystal as relaxed in rVV10", "program": "VASP 6.6.1", "run_in": "rVV10", "as_run": ["VASP strained the relaxed crystal, in rVV10."], "in_general": "The cell is strained slightly along each independent direction, its atoms are relaxed, and the elastic constants are read from the stresses, in the ground state's own method and magnetic order. The moduli are Hill's means for a dense polycrystal at 0 K. They say how a perfect crystal gives at first, and nothing of when it yields or breaks. Our DFT code, VASP or ABINIT gives the forces and stresses, and our own scripts fit the constants to them. Outside our DFT code they also relax the atoms, and they correct VASP's stress for its cutoff."}, "notes": ["VASP strained the relaxed crystal, in rVV10."], "caution": "Some of these results are doubtful; see the notes after them.", "structure": {"cell": {"a": 4.116}, "sites": [["Gd", "1a", 0, 0, 0], ["B", "6f", 0.1992, 0.5, 0.5]], "relaxed_in": "rVV10", "starting_structure": "a measured one from the Crystallography Open Database"}, "values": {"bulk_modulus_in_GPa": 169, "shear_modulus_in_GPa": 98, "Young's_modulus_in_GPa": 247}, "notes_on_the_results": {"notes": ["Elastic constants in GPa (atoms relaxed under strains of about 2%, averaged over magnetic domains): C₁₁ = 459, C₁₂ = 24.3, C₄₄ = 54.2.", "A polycrystal, by Hill's mean: bulk modulus 169 GPa, shear modulus 98.4 GPa, Young's modulus 247 GPa, Poisson's ratio 0.26. The crystal is so anisotropic that the mean is only a rough guide, since Reuss's and Voigt's bounds put the shear modulus between 77.4 and 119 GPa."]}, "run_times": {"this_calculation": ["The learned potential PET-OMat, finite-difference Hessian to precondition DFT's relaxation, 5 runs (14 atoms): 8 to 9 s each on 4 vCPUs (AMD EPYC), summing to 43 s.", "VASP, rVV10 relaxation in a fixed cell for the elastic constants, 5 runs (14 atoms, 1,400 k-points, spin-polarised): from 10 min (2 steps) to 42 min (3 steps) on 16 vCPUs (AMD EPYC), summing to 2.1 h.", "Together these used 34 vCPU-hours."]}}